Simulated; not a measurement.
{"series": "The ions of RhHClₙ, in the gas", "what_changes": "the number of Cl ligands, n", "about": "These values are gathered from the members' own records, and the series may have further members that aren't given here. A pair of members is compared in the methods that have both. The methods disagree on it if two put it in opposite orders, each by more than any stated margin, and it's otherwise too close to tell if one is within that margin. Signs are counted likewise. A percentage is null where the mean size is within the margin. Agreement between methods doesn't show that they're right.", "quantities": [{"quantity": "the vertical ionisation energy, in eV", "methods_and_checks": ["Single points in PySCF, in a triple-zeta basis with diffuse functions (quadruple zeta for CCSD(T)), on ωB97X-D3(BJ) structures, with a shared spin–orbit shift and, unless the value is vertical, zero-point energy. A member may never have been made. The check that follows covers only the members that are marked as within it. On 24 measured vertical ionisation energies of transition metals' compounds (d⁰ and d¹⁰ halides and oxides, metallocenes and two carbonyls), ωB97M-V is off by a mean of 0.22 eV (2.3%), which passes the limit of 5% that was set beforehand, as do its trends."], "members": [{"member": "RhH", "note": "In the reference determinant of B2GP-PLYP-D3(BJ), RhH⁺ at the neutral's structure is a mixture of spins (⟨S²⟩ is 0.98, against 0.75 for a pure doublet), which makes B2GP-PLYP-D3(BJ) less sure.", "ωB97M-V": 8.29, "PBE0-D3(BJ)": 8.56, "r²SCAN-D4": 8.7, "B2GP-PLYP-D3(BJ)": 8.55, "CCSD(T)": 8.4}, {"member": "RhHCl", "ωB97M-V": 9.41, "PBE0-D3(BJ)": 9.27, "r²SCAN-D4": 9.15, "B2GP-PLYP-D3(BJ)": 9.39, "CCSD(T)": 9.33}, {"member": "RhHCl2", "note": "The methods disagree on the spin of RhHCl2: the singlet is lower in B2GP-PLYP-D3(BJ), by up to 0.03 eV. The relaxed RhHCl2 is taken as the triplet in every method.", "ωB97M-V": 10.15, "PBE0-D3(BJ)": 9.82, "r²SCAN-D4": 9.59, "B2GP-PLYP-D3(BJ)": 9.72, "CCSD(T)": 9.94}], "agreement": {"margin": 0.05, "all methods": {"on_each_member's_sign": {"agree": 3, "disagree": 0}, "on_each_pair's_order": {"agree": 3, "disagree": 0}}, "PBE0-D3(BJ) against ωB97M-V": {"on_each_member's_sign": {"agree": 3, "disagree": 0}, "on_each_pair's_order": {"agree": 3, "disagree": 0}, "mean_difference": -0.0667, "mean_absolute_difference_as_percent_of_the_mean_size": 2.7, "mean_absolute_difference_in_changes_between_members_as_percent_of_their_mean_size": 32.3}, "r²SCAN-D4 against ωB97M-V": {"on_each_member's_sign": {"agree": 3, "disagree": 0}, "on_each_pair's_order": {"agree": 3, "disagree": 0}, "mean_difference": -0.137, "mean_absolute_difference_as_percent_of_the_mean_size": 4.4, "mean_absolute_difference_in_changes_between_members_as_percent_of_their_mean_size": 52.2}, "B2GP-PLYP-D3(BJ) against ωB97M-V": {"on_each_member's_sign": {"agree": 3, "disagree": 0}, "on_each_pair's_order": {"agree": 3, "disagree": 0}, "mean_difference": -0.0633, "mean_absolute_difference_as_percent_of_the_mean_size": 2.5, "mean_absolute_difference_in_changes_between_members_as_percent_of_their_mean_size": 37.1}, "CCSD(T) against ωB97M-V": {"on_each_member's_sign": {"agree": 3, "disagree": 0}, "on_each_pair's_order": {"agree": 3, "disagree": 0}, "mean_difference": -0.06, "mean_absolute_difference_as_percent_of_the_mean_size": 1.4, "mean_absolute_difference_in_changes_between_members_as_percent_of_their_mean_size": 17.2}}}, {"quantity": "the adiabatic ionisation energy, in eV", "methods_and_checks": ["Single points in PySCF, in a triple-zeta basis with diffuse functions (quadruple zeta for CCSD(T)), on ωB97X-D3(BJ) structures, with a shared spin–orbit shift and, unless the value is vertical, zero-point energy. A member may never have been made. Each ion has the lowest form that any start reached. Other isomers weren't searched for, and may lie lower. The check that follows covers only the members that are marked as within it. On 23 measured adiabatic ionisation energies of transition metals' compounds (small oxides, carbonyls, Cp compounds and three monofluorides), ωB97M-V is off by a mean of 0.22 eV (2.9%), which passes the limit of 5% that was set beforehand, as do its trends."], "members": [{"member": "RhH", "ωB97M-V": 8.26, "PBE0-D3(BJ)": 8.54, "r²SCAN-D4": 8.69, "B2GP-PLYP-D3(BJ)": 8.47, "CCSD(T)": 8.39}, {"member": "RhHCl", "note": "RhHCl⁺ has 1 stretched or broken Rh–H bond (3.03 Å) and 1 new Cl–H contact at a bonding distance (1.29 Å). So this value isn't comparable with an intact ion's.", "ωB97M-V": 7.86, "PBE0-D3(BJ)": 8.02, "r²SCAN-D4": 8.33, "B2GP-PLYP-D3(BJ)": 7.96, "CCSD(T)": 8.08}, {"member": "RhHCl2", "note": "RhHCl2⁺ has 1 stretched or broken Rh–H bond (3.02 Å) and 1 new Cl–H contact at a bonding distance (1.29 Å). So this value isn't comparable with an intact ion's. The methods disagree on the spin of RhHCl2: the singlet is lower in B2GP-PLYP-D3(BJ), by up to 0.03 eV. The relaxed RhHCl2 is taken as the triplet in every method.", "ωB97M-V": 8.77, "PBE0-D3(BJ)": 8.87, "r²SCAN-D4": 9.17, "B2GP-PLYP-D3(BJ)": 8.88, "CCSD(T)": 8.95}], "agreement": {"margin": 0.05, "all methods": {"on_each_member's_sign": {"agree": 3, "disagree": 0}, "on_each_pair's_order": {"agree": 3, "disagree": 0}}, "PBE0-D3(BJ) against ωB97M-V": {"on_each_member's_sign": {"agree": 3, "disagree": 0}, "on_each_pair's_order": {"agree": 3, "disagree": 0}, "mean_difference": 0.18, "mean_absolute_difference_as_percent_of_the_mean_size": 2.2, "mean_absolute_difference_in_changes_between_members_as_percent_of_their_mean_size": 19.8}, "r²SCAN-D4 against ωB97M-V": {"on_each_member's_sign": {"agree": 3, "disagree": 0}, "on_each_pair's_order": {"agree": 3, "disagree": 0}, "mean_difference": 0.433, "mean_absolute_difference_as_percent_of_the_mean_size": 5.2, "mean_absolute_difference_in_changes_between_members_as_percent_of_their_mean_size": 7.7}, "B2GP-PLYP-D3(BJ) against ωB97M-V": {"on_each_member's_sign": {"agree": 3, "disagree": 0}, "on_each_pair's_order": {"agree": 3, "disagree": 0}, "mean_difference": 0.14, "mean_absolute_difference_as_percent_of_the_mean_size": 1.7, "mean_absolute_difference_in_changes_between_members_as_percent_of_their_mean_size": 12.1}, "CCSD(T) against ωB97M-V": {"on_each_member's_sign": {"agree": 3, "disagree": 0}, "on_each_pair's_order": {"agree": 3, "disagree": 0}, "mean_difference": 0.177, "mean_absolute_difference_as_percent_of_the_mean_size": 2.1, "mean_absolute_difference_in_changes_between_members_as_percent_of_their_mean_size": 9.9}}}, {"quantity": "the adiabatic electron affinity, in eV", "methods_and_checks": ["Single points in PySCF, in a triple-zeta basis with diffuse functions (quadruple zeta for CCSD(T)), on ωB97X-D3(BJ) structures, with a shared spin–orbit shift and, unless the value is vertical, zero-point energy. A member may never have been made. Each ion has the lowest form that any start reached. Other isomers weren't searched for, and may lie lower. The check that follows covers only the members that are marked as within it. On 36 measured adiabatic electron affinities of transition metals' compounds (mostly oxides and carbonyls, with only two halides), ωB97M-V is off by a mean of 0.20 eV (9.8%), which passes the limit of 12% that was set beforehand, as do its trends."], "members": [{"member": "RhH", "note": "In the reference determinant of CCSD(T), RhH⁻ is a mixture of spins (⟨S²⟩ is 1.13, against 0.75 for a pure doublet), which makes CCSD(T) and B2GP-PLYP-D3(BJ) less sure.", "ωB97M-V": 0.78, "PBE0-D3(BJ)": 0.8, "r²SCAN-D4": 0.91, "B2GP-PLYP-D3(BJ)": 0.62, "CCSD(T)": 0.95}, {"member": "RhHCl", "ωB97M-V": 2.21, "PBE0-D3(BJ)": 2.18, "r²SCAN-D4": 2.15, "B2GP-PLYP-D3(BJ)": 2.19, "CCSD(T)": 2.2}, {"member": "RhHCl2", "note": "The methods disagree on the spin of RhHCl2: the singlet is lower in B2GP-PLYP-D3(BJ), by up to 0.03 eV. The relaxed RhHCl2 is taken as the triplet in every method.", "ωB97M-V": 3.59, "PBE0-D3(BJ)": 3.34, "r²SCAN-D4": 3.19, "B2GP-PLYP-D3(BJ)": 3.56, "CCSD(T)": 3.54}], "agreement": {"margin": 0.05, "all methods": {"on_each_member's_sign": {"agree": 3, "disagree": 0}, "on_each_pair's_order": {"agree": 3, "disagree": 0}}, "PBE0-D3(BJ) against ωB97M-V": {"on_each_member's_sign": {"agree": 3, "disagree": 0}, "on_each_pair's_order": {"agree": 3, "disagree": 0}, "mean_difference": -0.0867, "mean_absolute_difference_as_percent_of_the_mean_size": 4.6, "mean_absolute_difference_in_changes_between_members_as_percent_of_their_mean_size": 9.6}, "r²SCAN-D4 against ωB97M-V": {"on_each_member's_sign": {"agree": 3, "disagree": 0}, "on_each_pair's_order": {"agree": 3, "disagree": 0}, "mean_difference": -0.11, "mean_absolute_difference_as_percent_of_the_mean_size": 9.0, "mean_absolute_difference_in_changes_between_members_as_percent_of_their_mean_size": 18.9}, "B2GP-PLYP-D3(BJ) against ωB97M-V": {"on_each_member's_sign": {"agree": 3, "disagree": 0}, "on_each_pair's_order": {"agree": 3, "disagree": 0}, "mean_difference": -0.07, "mean_absolute_difference_as_percent_of_the_mean_size": 3.2, "mean_absolute_difference_in_changes_between_members_as_percent_of_their_mean_size": 5.0}, "CCSD(T) against ωB97M-V": {"on_each_member's_sign": {"agree": 3, "disagree": 0}, "on_each_pair's_order": {"agree": 3, "disagree": 0}, "mean_difference": 0.0367, "mean_absolute_difference_as_percent_of_the_mean_size": 3.5, "mean_absolute_difference_in_changes_between_members_as_percent_of_their_mean_size": 7.8}}}, {"quantity": "the peak of the total cross section for ionisation by electrons, in Å²", "methods_and_checks": ["The binary-encounter-Bethe (BEB) model, on PySCF's Hartree–Fock orbitals with its threshold moved to DFT's ionisation energy, or on G₀W₀'s levels from ωB97X-D3(BJ). Both have core potentials beyond Ne. On 1 measured peak cross section of a transition metal's compound, BEB on Hartree–Fock's levels is off by 0.30 Å² (2.0%), but that is too few to judge."], "members": [{"member": "RhH", "BEB on Hartree–Fock's levels": 6.45, "BEB on G₀W₀'s levels": 7.79}, {"member": "RhHCl", "BEB on Hartree–Fock's levels": 9.29, "BEB on G₀W₀'s levels": 10.7}, {"member": "RhHCl2", "note": "The methods disagree on the spin of RhHCl2: the singlet is lower in B2GP-PLYP-D3(BJ), by up to 0.03 eV. The relaxed RhHCl2 is taken as the triplet in every method.", "BEB on Hartree–Fock's levels": 10.8, "BEB on G₀W₀'s levels": 12.8}], "agreement": {"BEB on G₀W₀'s levels against BEB on Hartree–Fock's levels": {"on_each_member's_sign": {"agree": 3, "disagree": 0}, "on_each_pair's_order": {"agree": 3, "disagree": 0}, "mean_difference": 1.58, "mean_absolute_difference_as_percent_of_the_mean_size": 17.9, "mean_absolute_difference_in_changes_between_members_as_percent_of_their_mean_size": 15.2}}}, {"quantity": "the mean static electronic polarisability, in Å³", "methods_and_checks": ["ωB97M-V without its VV10 term, in PySCF, with all electrons in x2c-TZVPPall and diffuse functions. The polarisability is the electronic part alone, from the dipole in small static fields. The check that follows covers only the members that are marked as within it. On 16 measured polarisabilities (of hydrides, halides, three metallocenes and OsO4), ωB97M-V is off by a mean of 0.31 Å³ (3.6%), which passes the limit of 6% that was set beforehand, as do its trends."], "members": [{"member": "RhH", "ωB97M-V": 5.98}, {"member": "RhHCl", "ωB97M-V": 7.48}, {"member": "RhHCl2", "note": "The methods disagree on the spin of RhHCl2: the singlet is lower in B2GP-PLYP-D3(BJ), by up to 0.03 eV. The relaxed RhHCl2 is taken as the triplet in every method.", "ωB97M-V": 10.5}]}]}